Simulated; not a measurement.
{"formula": "BaIn4Ga3", "space_group": "P4/mmm", "property": "relaxed structure and formation energy", "method": {"name": "r²SCAN", "program": "dft", "known_error": "On alloys and other crystals with few anions or none in our tests, it missed measured formation enthalpies by 0.05 eV per atom and volumes by 1.5% on average. Its competing phases and elements may have used any of our builds. Put on one zero, their energies agreed within 0.13 meV per atom in nine of ten, but about one magnetic run in fifty ended in another state."}, "notes": ["A learned potential took the relaxation's first steps, and DFT finished it. No distortion of lower symmetry was looked for, except any that an order of spins or orbitals brings, so the crystal may be unstable against one.", "The hull is built from a list of measured and predicted phases of these elements, in the same method. Most of those were relaxed by a learned potential and then loosely by DFT, which in a few left the potential's cell as it was.", "The states at the Fermi level are averaged over about 0.1 eV.", "A label such as Ga1 counts that element's sites, in the structure's order.", "The formation energy is relative to bcc Ba, tetragonal In and α-Ga.", "Our list of phases has no other structure of this formula, so none was compared."], "structure": {"cell": {"a": 4.957, "c": 8.337}, "sites": [["Ba", "1a", 0, 0, 0], ["In", "4i", 0, 0.5, 0.3196], ["Ga", "1b", 0, 0, 0.5], ["Ga", "2h", 0.5, 0.5, 0.1518]], "relaxed_in": "r²SCAN", "before_relaxation": {"source": "a calculated one from the Alexandria database", "space_group": "P4/mmm", "cell": {"a": 5.011, "c": 8.493}, "sites": [["Ba", "1a", 0, 0, 0], ["In", "4i", 0, 0.5, 0.3175], ["Ga", "1b", 0, 0, 0.5], ["Ga", "2h", 0.5, 0.5, 0.1516]]}}, "values": {"formation_energy_eV_per_atom": -0.318, "energy_above_hull_meV_per_atom": 4, "cohesive_energy_eV_per_atom": 2.84, "band_gap_eV": 0.0, "states_at_fermi_level_per_eV_per_atom": 0.25, "unenhanced_sommerfeld_coefficient_mJ_per_K2_per_mol_of_atoms": 0.59, "density_g_per_cm3": 6.53, "volume_Å3_per_atom": 25.61, "magnetic_order": "none", "dimensions_of_bonding": 3, "is_polar": false, "nearest_neighbours_Å": {"Ga–Ga": 2.53, "In–Ga": 2.85, "Ba–In": 3.64}, "neighbours": {"Ba": "8 In at 3.64 Å and 8 Ga at 3.73 Å", "In": "4 Ga (2 at 2.85 and 2 at 2.90 Å), 5 In (1 at 3.01 and 4 at 3.51 Å) and 2 Ba at 3.64 Å", "Ga1": "8 In at 2.90 Å [cube]", "Ga2": "1 Ga at 2.53 Å, 4 In at 2.85 Å and 4 Ba at 3.73 Å"}, "lowest_mixture_of_other_formulas": [{"formula": "BaIn7", "space_group": "P4/mmm", "share_of_atoms": 0.571, "formation_energy_eV_per_atom": -0.326, "structure_is_by_analogy": true}, {"formula": "BaGa4", "space_group": "I4/mmm", "share_of_atoms": 0.268, "formation_energy_eV_per_atom": -0.509, "structure_is_from": "the Materials Project"}, {"formula": "Ga", "share_of_atoms": 0.161}], "energy_above_that_mixture_meV_per_atom": 4}, "notes_on_the_results": {"notes": ["No moments survive from a start with parallel spins."]}, "run_times": {"relaxation_and_ground_state": ["The learned potential PET-MAD, first guess at the structure, which DFT may not use (8 atoms): 11 s on 4 vCPUs (AMD EPYC).", "r²SCAN single point, 4 runs (8 atoms): from 8 s (75 k-points, spin-polarised) to 12 s (150 k-points, spin-polarised, light settings) on 4 vCPUs (AMD EPYC), summing to 39 s.", "r²SCAN relaxation (8 atoms, 192 k-points, 5 steps): 19 s on 4 vCPUs (AMD EPYC).", "r²SCAN relaxation (8 atoms, 392 k-points, 5 steps): 9 s on 16 vCPUs (AMD EPYC).", "r²SCAN single point with band energies (8 atoms, 216 k-points, bands at 121 k-points): 10 s on 16 vCPUs (AMD EPYC).", "Together these used 9.7 vCPU-minutes."]}}